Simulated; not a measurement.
{"formula": "TaMnPt14", "space_group": "P4/mmm", "property": "relaxed structure and formation energy", "method": {"name": "r²SCAN", "program": "our DFT code", "known_error": "On magnetic metals in our tests, it missed measured formation enthalpies by 0.08 eV per atom and volumes by 2% on average. Its competing phases and elements may have used any of our builds. Put on one zero, their energies agreed within 0.13 meV per atom in nine of ten, but about one magnetic run in fifty ended in another state."}, "notes": ["A learned potential took the relaxation's first steps, and DFT finished it. No distortion of lower symmetry was looked for, except any that an order of spins or orbitals brings, so the crystal may be unstable against one.", "The values with spin–orbit coupling rest on a further run, with no atom moved and the spins started along c. All the others leave it out. In our tests on six compounds, our DFT code and VASP differed by 0.01 eV per atom on average in the coupling's effect on the formation energy.", "The hull is built from a list of measured and predicted phases of these elements, in the same method. Most of those were relaxed by a learned potential and then loosely by DFT, which in a few left the potential's cell as it was.", "In our tests the cohesive energies of 22 transition metals missed by 0.4 eV per atom on average, and a compound carries its elements' errors in proportion.", "The states at the Fermi level are averaged over about 0.1 eV.", "A label such as Pt1 counts that element's sites, in the structure's order.", "The formation energy is relative to bcc Ta, antiferromagnetic δ-Mn (lower in r²SCAN than its usual form) and fcc Pt.", "Our list of phases has no other structure of this formula, so none was compared.", "r²SCAN can give a metal moments that are too large, or that the real one lacks, and can choose the wrong order."], "structure": {"cell": {"a": 5.557, "c": 7.924}, "sites": [["Ta", "1a", 0, 0, 0], ["Mn", "1c", 0.5, 0.5, 0], ["Pt", "1b", 0, 0, 0.5], ["Pt", "1d", 0.5, 0.5, 0.5], ["Pt", "2e", 0, 0.5, 0.5], ["Pt", "2f", 0, 0.5, 0], ["Pt", "8r", 0.2495, 0.2495, 0.2434]], "relaxed_in": "r²SCAN", "before_relaxation": {"source": "a calculated one from the Alexandria database", "space_group": "P4/mmm", "cell": {"a": 5.635, "c": 7.868}, "sites": [["Ta", "1a", 0, 0, 0], ["Mn", "1c", 0.5, 0.5, 0], ["Pt", "1b", 0, 0, 0.5], ["Pt", "1d", 0.5, 0.5, 0.5], ["Pt", "2e", 0, 0.5, 0.5], ["Pt", "2f", 0, 0.5, 0], ["Pt", "8r", 0.2499, 0.2499, 0.2434]]}}, "values": {"formation_energy_eV_per_atom": -0.349, "energy_above_hull_meV_per_atom": 36, "cohesive_energy_eV_per_atom": 6.02, "band_gap_eV": 0.0, "states_at_fermi_level_per_eV_per_atom": 1.06, "unenhanced_sommerfeld_coefficient_mJ_per_K2_per_mol_of_atoms": 2.5, "density_g_per_cm3": 20.13, "volume_Å3_per_atom": 15.29, "magnetic_order": "antiferromagnetic", "kind_of_order_is_decided_in_this_method": true, "net_moment_μB_per_formula_unit": 0.0, "formation_energy_with_spin_orbit_eV_per_atom": -0.335, "band_gap_with_spin_orbit_eV": 0.0, "states_at_fermi_level_with_spin_orbit_per_eV_per_atom": 1.0, "dimensions_of_bonding": 3, "is_polar": false, "nearest_neighbours_Å": {"Pt–Pt": 2.75, "Ta–Pt": 2.75, "Mn–Pt": 2.76}, "neighbours": {"Ta": "12 Pt (8 at 2.75 and 4 at 2.78 Å) [cuboctahedron]", "Mn": "12 Pt (8 at 2.76 and 4 at 2.78 Å) [cuboctahedron]", "Pt1, Pt2 and Pt3": "12 Pt at 2.78 to 2.83 Å [cuboctahedron]", "Pt4": "8 Pt at 2.75 Å, 2 Ta at 2.78 Å and 2 Mn at 2.78 Å [cuboctahedron]", "Pt5": "1 Ta at 2.75 Å, 10 Pt at 2.75 to 2.83 Å and 1 Mn at 2.76 Å [cuboctahedron]"}, "shortest_distances_of_other_pairs_Å": {"Ta–Mn": 3.93}, "lowest_mixture_of_other_formulas": [{"formula": "TaPt8", "space_group": "I4/mmm", "share_of_atoms": 0.562, "formation_energy_eV_per_atom": -0.445, "structure_is_by_analogy": true}, {"formula": "MnPt5", "space_group": "Cmmm", "share_of_atoms": 0.25, "formation_energy_eV_per_atom": -0.357, "structure_is_from": "Alexandria"}, {"formula": "MnPt8", "space_group": "I4/mmm", "share_of_atoms": 0.188, "formation_energy_eV_per_atom": -0.241, "structure_is_by_analogy": true}], "energy_above_that_mixture_meV_per_atom": 36}, "run_times": {"relaxation_and_ground_state": ["The learned potential PET-OMat, first guess at the structure, which DFT may not use (16 atoms): 6 s on 4 vCPUs (AMD EPYC).", "Our DFT code, r²SCAN single point, 2 runs (16 atoms, spin-polarised): 17 s (36 k-points) and 34 s (192 k-points, light settings) on 4 vCPUs (Intel Xeon).", "Our DFT code, r²SCAN single point, 11 runs (spin-polarised): from 8 s (16 atoms, 200 k-points, light settings) to 74 s (32 atoms, 96 k-points, light settings) on 16 vCPUs, summing to 5.9 min.", "Our DFT code, r²SCAN relaxation, 3 runs (spin-polarised, 4 steps): from 17 s (16 atoms, 150 k-points) to 2.6 min (32 atoms, 432 k-points) on 16 vCPUs (Intel Xeon), summing to 3.7 min.", "Our DFT code, r²SCAN single point with band energies (32 atoms, 432 k-points, bands at 58 k-points, spin-polarised): 2.0 min on 16 vCPUs (Intel Xeon).", "Our DFT code, r²SCAN single point with density of states (32 atoms, 54 k-points, 432-point k-mesh for the density of states, spin-polarised): 61 s on 16 vCPUs (Intel Xeon).", "Our DFT code, r²SCAN+SOC single point with density of states (32 atoms, 54 k-points, 432-point k-mesh for the density of states): 2.5 min on 16 vCPUs (AMD EPYC).", "Together these used 4.1 vCPU-hours."]}}